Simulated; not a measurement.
{"material": "amorphous SiO₂/largely crystalline HfO₂ with an oxide layer of 50% Dy and 50% Ra", "family": "dipole layers between amorphous silica and largely crystalline hafnia", "design": {"dopant": "Dy", "codopant": "Ra", "share": 50}, "added_cations_1e14_per_cm2": {"Dy": 3.63, "Ra": 3.63}, "method": "Learned potentials made this structure. NEP89 quenched the two films, and PET-MAD relaxed them, and then, with every mass set to 25 u, melted the middle of the stack at 5000 K, held it at 3200 K for 4.5 ps, cooled it to 1400 K in 9 ps and then to 100 K, and relaxed it. r²SCAN in our DFT code at 500 eV (PAW, Γ point, dipole correction) then relaxed it for up to 12 steps, towards 0.12 eV/Å. Atoms tagged 0 stayed where the potentials put them, and those tagged 2 moved as one body. The undoped stacks' and crystalline oxides' values were calculated beforehand in our DFT code, with the same PAW files. A threshold shift is the vacuum step of a blank, which is the same stack with a layer of HfO₂, less this stack's. The learned potential is poor for open 4f shells, so it melted Y in place of Dy, and only the DFT relaxation tells the two apart. There Dy is trivalent, with its 4f electrons held in the core, so their levels are left out of the gap.", "check_against_measurements": "This method missed its check: for six elements, differences between mean shifts were 0.32 V off, where 0.25 was allowed and predicting no change gives 0.44. That supports a large change's direction, and not its size. The other quantities are unchecked. Measured with Dy alone, in other stacks: about −0.25 V from a 1 nm cap, of which an unknown share reached the interface (Van Elshocht et al., Journal of Vacuum Science and Technology B 27, 209, 2009). No measured shift was compared for Ra.", "limits": "There is no silicon channel, gate metal or fixed charge, and the layer was put at the interface by hand. The potentials have no explicit long-range electrostatics. PET-MAD's energies favour large dipoles more than r²SCAN's do, so it probably exaggerates differences between layers. The slab's free faces can set its gap. The melt's height is fixed by an assumed volume for each oxide, which the added thickness mostly repeats.", "note": "This is one small glass. Its step scatters from glass to glass by 0.6 to 1.2 V, depending on the layer, so only the mean of many is a prediction. A state's shares are as our DFT code divides it among the atoms, and another division would give other shares.", "caution": "Some of these results are doubtful; see the notes after them.", "zero_of_the_shifts": "The blank only adds HfO₂ to HfO₂, which should shift nothing, yet its vacuum step lies 0.26 ± 0.05 V from that of the stack with no layer, for an unknown cause. So the zero of these shifts is unsure by about that much, and those from the blank were mostly more negative than the measured ones.", "threshold_shift_of_all_cells_V": {"mean": -0.805, "standard_error": 0.084, "cells": 126, "mean_from_the_stack_with_no_layer": -0.534}, "r2SCAN": {"vacuum_step_hafnia_less_silica_eV": -1.157, "slab_gap_eV": 3.733, "highest_filled_state_shares": {"O": 0.93, "Si": 0.02, "Hf": 0.03, "Ra": 0.02, "Dy": 0.0}, "lowest_empty_state_shares": {"O": 0.4, "Si": 0.0, "Hf": 0.6, "Ra": 0.0, "Dy": 0.0}, "threshold_shift_V": -0.271, "largest_force_left_eV_per_angstrom": 0.67, "dopants": {"Dy": {"effective_coordination_number": 5.24, "oxygen_bond_angstrom": 2.256, "share_of_its_oxygens_on_Si": 0.67, "share_of_its_oxygens_on_Hf": 0.33}, "Ra": {"effective_coordination_number": 6.84, "oxygen_bond_angstrom": 2.853, "share_of_its_oxygens_on_Si": 0.71, "share_of_its_oxygens_on_Hf": 0.38}}, "Si_O_Si_bridges": 40, "oxygens_on_one_Si": 16, "O_O_bonds": 0}, "structure_from_the_learned_potentials": {"cell_angstrom": [10.5, 10.5, 30.0], "elements": "O Si Si Si O O O Si O O O Si Si O Si O Si Si Si O Si O O Si O O O Si Si O O O O O Si O O Si O O Si O O O O Si O O Si O O O O Si O Si O O O Si Si O O Si O O O O O O O O O O O O O O O Hf O O O Hf O O O Hf O O Hf O Hf O O O O Hf O O O Hf O O Hf O O Hf Hf Hf O O O Hf O Hf O O O O O Hf Hf Hf Hf O O O Hf Hf O O Hf O O O Hf Hf Hf O Hf O O O Ra O Ra O O O Ra O O Dy O O O Ra O Dy Dy Dy", "tags": "001111000001101110010001101001100011101001111100110101001111100011011110122121111112121212212111211222211221211221212212121221111222122211212221111111111111111111", "positions_angstrom": [[3.377, 3.662, 6.095], [4.443, 4.417, 7.079], [6.9, 6.196, 9.291], [3.58, 2.421, 11.787], [4.133, 0.324, 15.109], [2.943, 6.846, 11.665], [4.053, 10.207, 8.544], [3.452, 9.07, 7.541], [10.32, 10.194, 5.909], [0.429, 7.787, 7.192], [9.6, 4.135, 7.406], [1.868, 8.86, 13.975], [4.966, 0.548, 9.641], [0.727, 4.237, 5.451], [8.14, 5.577, 14.696], [4.02, 0.987, 10.989], [1.324, 7.198, 11.531], [1.226, 7.245, 8.54], [0.24, 4.218, 8.525], [9.422, 4.732, 14.023], [5.361, 7.169, 7.023], [0.87, 9.965, 8.363], [9.397, 2.346, 5.418], [5.171, 0.885, 16.184], [0.535, 1.272, 10.33], [4.699, 8.564, 6.637], [7.906, 1.068, 11.595], [9.644, 3.925, 5.82], [10.428, 0.563, 9.039], [1.031, 8.34, 12.649], [9.051, 10.268, 9.569], [4.219, 6.012, 6.956], [7.773, 5.666, 8.051], [6.551, 6.678, 6.031], [0.538, 2.679, 11.09], [9.736, 2.338, 15.112], [10.304, 3.749, 10.022], [0.819, 9.331, 6.863], [5.517, 7.569, 12.182], [2.749, 7.837, 8.378], [1.814, 3.294, 6.298], [7.882, 6.582, 10.475], [2.082, 2.91, 11.411], [3.884, 2.426, 13.375], [7.82, 8.916, 11.719], [4.04, 7.197, 12.816], [6.019, 4.172, 6.686], [0.948, 5.666, 8.636], [7.847, 10.277, 10.691], [6.274, 10.166, 10.049], [9.992, 1.498, 7.785], [6.721, 0.838, 15.683], [1.41, 1.772, 5.887], [5.208, 3.547, 9.687], [2.364, 9.515, 6.412], [7.235, 5.285, 6.541], [6.927, 8.655, 14.15], [5.581, 2.018, 9.214], [0.893, 7.755, 10.057], [10.348, 3.345, 13.976], [7.041, 7.877, 12.733], [4.112, 3.984, 8.604], [5.928, 7.349, 8.551], [10.37, 1.303, 6.204], [6.281, 4.74, 9.809], [10.045, 2.968, 12.354], [1.483, 3.366, 7.896], [0.425, 5.91, 11.827], [1.453, 10.412, 14.118], [7.761, 6.394, 13.204], [4.609, 3.508, 11.182], [8.346, 4.826, 5.425], [8.888, 0.916, 17.351], [3.409, 5.317, 22.765], [10.408, 0.066, 22.762], [8.578, 1.494, 20.871], [6.908, 7.844, 22.574], [5.224, 6.61, 20.855], [0.036, 1.778, 19.039], [3.513, 7.832, 20.435], [6.978, 9.53, 18.944], [1.648, 1.395, 20.93], [1.445, 8.024, 15.292], [10.409, 3.843, 24.15], [3.083, 9.481, 19.351], [8.657, 2.549, 24.522], [8.762, 4.01, 20.359], [1.658, 1.18, 23.044], [5.189, 9.135, 20.7], [5.158, 7.802, 24.53], [3.409, 3.842, 24.147], [6.802, 1.547, 18.907], [5.16, 1.179, 23.044], [9.317, 3.983, 17.564], [1.624, 7.133, 20.862], [8.664, 9.155, 20.724], [3.407, 2.59, 22.561], [8.639, 0.204, 19.281], [4.988, 2.499, 16.4], [1.662, 4.989, 24.581], [3.408, 0.064, 22.759], [8.658, 6.435, 23.062], [1.658, 2.549, 24.515], [8.605, 6.611, 20.834], [0.028, 2.384, 17.057], [8.659, 10.246, 24.578], [10.409, 5.319, 22.769], [6.942, 8.056, 20.436], [10.407, 9.099, 24.157], [1.689, 0.373, 18.932], [3.62, 6.74, 18.767], [5.158, 2.548, 24.516], [10.401, 2.594, 22.563], [8.554, 5.418, 18.896], [5.159, 4.988, 24.58], [10.265, 7.876, 20.371], [10.399, 7.846, 22.576], [8.656, 7.803, 24.536], [0.088, 9.569, 19.19], [6.907, 2.592, 22.562], [6.896, 6.72, 18.783], [8.658, 1.182, 23.047], [6.844, 2.884, 20.38], [5.161, 6.431, 23.058], [6.91, 3.841, 24.15], [1.686, 3.303, 16.723], [5.21, 1.515, 20.944], [1.676, 3.976, 20.229], [5.111, 0.143, 19.371], [3.408, 9.097, 24.153], [6.91, 5.317, 22.766], [1.66, 10.244, 24.575], [0.011, 2.977, 20.588], [5.157, 10.244, 24.576], [1.656, 7.803, 24.528], [8.66, 4.99, 24.582], [5.229, 5.502, 18.85], [3.296, 2.81, 20.5], [6.909, 9.097, 24.156], [4.936, 3.964, 20.185], [1.659, 6.432, 23.058], [6.909, 0.064, 22.762], [3.406, 7.842, 22.573], [10.082, 6.725, 18.692], [5.986, 0.518, 13.126], [8.481, 6.601, 15.846], [9.408, 9.304, 15.592], [7.016, 4.422, 15.052], [3.48, 8.551, 13.595], [1.32, 0.674, 17.0], [5.246, 7.995, 16.109], [4.264, 6.083, 13.97], [3.452, 1.545, 18.99], [7.396, 2.639, 16.877], [4.787, 5.361, 16.886], [1.411, 3.435, 14.106], [6.872, 4.134, 18.605], [1.572, 5.954, 17.011], [4.947, 10.364, 17.412], [9.04, 5.198, 11.639], [4.816, 4.269, 15.015], [2.351, 1.612, 15.058]]}, "structure_after_r2SCAN": {"cell_angstrom": [10.5, 10.5, 30.0], "elements": "O Si Si Si O O O Si O O O Si Si O Si O Si Si Si O Si O O Si O O O Si Si O O O O O Si O O Si O O Si O O O O Si O O Si O O O O Si O Si O O O Si Si O O Si O O O O O O O O O O O O O O O Hf O O O Hf O O O Hf O O Hf O Hf O O O O Hf O O O Hf O O Hf O O Hf Hf Hf O O O Hf O Hf O O O O O Hf Hf Hf Hf O O O Hf Hf O O Hf O O O Hf Hf Hf O Hf O O O Ra O Ra O O O Ra O O Dy O O O Ra O Dy Dy Dy", "tags": "001111000001101110010001101001100011101001111100110101001111100011011110122121111112121212212111211222211221211221212212121221111222122211212221111111111111111111", "positions_angstrom": [[3.377, 3.662, 6.095], [4.443, 4.417, 7.079], [6.9, 6.21, 9.281], [3.522, 2.516, 11.7], [4.021, 0.474, 15.141], [2.826, 6.882, 11.608], [4.053, 10.207, 8.544], [3.452, 9.07, 7.541], [10.32, 10.194, 5.909], [0.429, 7.787, 7.192], [9.6, 4.135, 7.406], [1.873, 9.105, 13.795], [4.953, 0.6, 9.612], [0.727, 4.237, 5.451], [8.136, 5.678, 14.6], [3.914, 1.087, 10.857], [1.221, 7.257, 11.511], [1.226, 7.245, 8.54], [0.24, 4.218, 8.525], [9.261, 4.673, 13.839], [5.361, 7.169, 7.023], [0.87, 9.965, 8.363], [9.397, 2.346, 5.418], [5.163, 1.103, 16.072], [0.607, 1.289, 10.284], [4.699, 8.564, 6.637], [7.905, 0.947, 11.877], [9.644, 3.925, 5.82], [10.428, 0.563, 9.039], [0.938, 8.413, 12.619], [9.029, 10.358, 9.649], [4.219, 6.012, 6.956], [7.773, 5.666, 8.051], [6.551, 6.678, 6.031], [0.546, 2.701, 11.028], [9.791, 2.358, 15.002], [10.246, 3.742, 9.988], [0.819, 9.331, 6.863], [5.445, 7.564, 12.009], [2.749, 7.837, 8.378], [1.814, 3.294, 6.298], [7.873, 6.62, 10.447], [2.08, 3.097, 11.236], [3.736, 2.437, 13.28], [7.774, 8.859, 11.718], [3.967, 7.314, 12.691], [6.019, 4.172, 6.686], [0.948, 5.666, 8.636], [7.84, 10.282, 10.808], [6.255, 10.258, 10.129], [9.992, 1.498, 7.785], [6.663, 1.108, 15.43], [1.41, 1.772, 5.887], [5.229, 3.56, 9.672], [2.364, 9.515, 6.412], [7.235, 5.285, 6.541], [6.701, 8.6, 14.108], [5.614, 2.045, 9.17], [0.83, 7.795, 10.017], [10.316, 3.391, 13.855], [6.92, 7.853, 12.704], [4.112, 3.984, 8.604], [5.928, 7.349, 8.551], [10.37, 1.303, 6.204], [6.322, 4.731, 9.787], [10.045, 2.902, 12.281], [1.483, 3.366, 7.896], [0.286, 5.992, 11.795], [1.425, 10.656, 13.857], [7.658, 6.39, 13.117], [4.658, 3.543, 11.173], [8.346, 4.826, 5.425], [8.786, 1.124, 17.271], [3.359, 5.535, 22.712], [10.358, 0.284, 22.709], [8.549, 1.67, 20.826], [6.857, 8.063, 22.522], [5.159, 6.824, 20.82], [-0.018, 1.961, 18.978], [3.468, 8.057, 20.354], [6.927, 9.79, 18.991], [1.601, 1.593, 20.882], [1.75, 8.337, 15.194], [10.359, 4.061, 24.098], [3.082, 9.726, 19.262], [8.607, 2.768, 24.469], [8.715, 4.193, 20.333], [1.608, 1.398, 22.991], [5.13, 9.351, 20.661], [5.107, 8.02, 24.477], [3.359, 4.06, 24.094], [6.771, 1.796, 18.866], [5.11, 1.397, 22.992], [9.258, 4.158, 17.501], [1.596, 7.346, 20.841], [8.64, 9.329, 20.663], [3.357, 2.809, 22.508], [8.631, 0.392, 19.228], [4.965, 2.705, 16.341], [1.612, 5.208, 24.528], [3.358, 0.282, 22.706], [8.608, 6.653, 23.009], [1.607, 2.767, 24.462], [8.563, 6.8, 20.805], [-0.036, 2.54, 17.004], [8.608, 10.464, 24.525], [10.359, 5.537, 22.716], [6.891, 8.278, 20.388], [10.357, 9.317, 24.104], [1.657, 0.577, 18.863], [3.653, 7.065, 18.66], [5.108, 2.766, 24.464], [10.351, 2.813, 22.51], [8.513, 5.63, 18.901], [5.109, 5.207, 24.527], [10.246, 8.059, 20.298], [10.349, 8.064, 22.523], [8.606, 8.021, 24.484], [0.086, 9.786, 19.212], [6.857, 2.811, 22.509], [6.873, 6.938, 18.761], [8.608, 1.4, 22.994], [6.779, 3.107, 20.324], [5.11, 6.649, 23.005], [6.86, 4.06, 24.097], [1.575, 3.48, 16.576], [5.157, 1.734, 20.894], [1.617, 4.168, 20.22], [5.066, 0.361, 19.313], [3.358, 9.316, 24.101], [6.86, 5.536, 22.714], [1.609, 10.463, 24.522], [-0.034, 3.163, 20.53], [5.107, 10.462, 24.523], [1.606, 8.021, 24.476], [8.61, 5.209, 24.529], [5.188, 5.748, 18.779], [3.243, 3.026, 20.443], [6.858, 9.315, 24.103], [4.868, 4.188, 20.11], [1.608, 6.65, 23.006], [6.859, 0.282, 22.709], [3.356, 8.06, 22.52], [10.044, 6.879, 18.664], [5.538, 0.295, 12.979], [8.869, 6.665, 15.596], [9.022, 10.046, 14.924], [6.983, 4.637, 15.118], [3.463, 8.798, 13.268], [1.285, 0.862, 16.942], [4.403, 8.276, 16.092], [4.149, 6.296, 13.928], [3.395, 1.784, 18.924], [7.31, 2.862, 16.864], [4.787, 5.556, 16.842], [1.351, 3.672, 13.996], [6.831, 4.363, 18.577], [0.867, 6.126, 16.39], [5.074, 10.63, 17.353], [8.94, 5.171, 11.576], [4.783, 4.528, 15.037], [2.271, 1.803, 14.993]]}, "notes_on_the_results": {"known_limit": "Where our DFT code holds a lanthanide's 4f shell in the core, it uses pslibrary's PAW files with an added f projector. That projector was set by agreement with VASP, so a repeat in VASP isn't wholly independent. "}, "run_times": ["melt and quench of 2 cells with the learned potential PET-MAD, 64 runs (162 atoms): 3,016 to 5,166 s each on 4 vCPUs (AMD EPYC, Intel Xeon).", "r²SCAN relaxation in our DFT code, 126 runs (162 atoms): 286 to 3,027 s each on 16 vCPUs (AMD EPYC, Intel Xeon).", "HSE06 single point in our DFT code, 4 runs (162 atoms): 567 to 840 s each on 16 vCPUs (AMD EPYC)."]}